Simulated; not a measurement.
{"subject": "Diffusion of Te along the Σ5 (210)[001] symmetric tilt boundary of Ir (fcc)", "series": ["Solutes and the host's own atoms diffusing along the Σ5 (210)[001] symmetric tilt boundary of Ir (fcc), in which the moving element changes", "Diffusion of Te along grain boundaries of Ir (fcc), in which the boundary changes", "Diffusion of Te along the Σ5 (210)[001] symmetric tilt boundary of metals, in which the host changes"], "method": "Plane-wave PAW r²SCAN, at a cutoff of 570 eV, with no spin–orbit coupling, zero-point energy, tunnelling or entropy. The periodic cell has 150 sites and one defect, 8.6 Å from its images. Its size is fixed, as are the atoms at its second boundary, 13.3 Å away. The perfect crystal's cell has 108 sites, and meshes that are about as dense. A learned potential proposed the defect's forms and the hops between them, some of several atoms at once, within about 4.5 Å of the boundary. An optimiser of ours then relaxed on r²SCAN's forces the forms that might be lowest, and the forms and saddles of the lowest routes, aiming at 0.03 eV/Å, on 5 k-points and with a Gaussian smearing of 0.25 eV. Those runs had no spin. It passed by those of the host's hops that the potential, corrected by the case's DFT results, put about 0.3 eV or more under their route's top. Hops in which atoms pass from site to site in a ring round the cell were left out. Each relaxed hop was traced from end to end, in steps that move no atom by more than about 1 Å, so a short one may have no points but its ends and its top. No frequencies were calculated. Each energy is a single point on 25 k-points, with a search for lower electronic states, extrapolated from a smearing of 0.15 eV. There the program solves a few k-points and interpolates to the rest, and the search's trials take a coarser mesh. The other methods are such single points on r²SCAN's deciding structures, on 25 k-points, scaled to their own volume of Ir: PBEsol (330 eV, lengths × 0.9959) and RPBE (330 eV, lengths × 1.011). Lengths, charges and moments are r²SCAN's. A route is a chain of hops that carries Te on without end, at least partly along the named direction, and its migration barrier is its highest point over that defect's lowest form. A guest and its vacancy or extra atom travel together, within about half the cell's width, so routes on which they part are left out. Each activation energy counts from the lowest state in its own cell, so where the boundary binds the mover it can have a higher one than the crystal and still carry more. An activation energy adds the cost of forming that defect from the lowest state of Te in the same cell, with the host's atoms taken from or given to the perfect crystal.", "known_errors": "In random cases without a gap, a second search, twice as hard and on another potential, changed the easiest direction's value by 0.03 eV on average (2% of the mean value), and by over 0.1 eV in 4 of 32, and the other direction's by 0.02 eV on average (1% of the mean value), and by over 0.1 eV in 3 of 32. In tests, mostly of metals' grain boundaries, a new search in a cell of about twice the area changed the easiest direction's value by 0.15 eV on average (8% of the mean value), and by over 0.1 eV in 7 of 12, and the other direction's by 0.13 eV on average (6% of the mean value), and by over 0.1 eV in 3 of 11. One ordered boundary or interface at 0 K isn't a real one, which is more disordered and has many routes.", "lab_check": "This sort missed its lab check, of activation energies in metals. Differences between guests in one metal were off by 0.41 eV, or 148% of their measured size. Differences between metals' self-diffusion were off by 0.50 eV, or 54% of their measured size. Most guests' measurements are of the triple product, which includes segregation, and were compared with the route's top over the guest in the perfect crystal. The median of three of our higher-energy boundaries stood for a polycrystal. Each was taken in its easiest direction, though a real polycrystal needs the harder ones too.", "clean_boundary": {"method": "r²SCAN", "crystal": "fcc", "sigma": 5, "disorientation_deg": 36.87, "energy_J_m2": 1.634, "excess_volume_A": 0.4, "work_of_separation_J_m2": 5.07, "roomiest_hole_radius_A": 2.25, "roomiest_hole_radius_in_the_bulk_A": 1.92, "repeat_in_coincidence_cells": 1, "found_by": "A search of 5,099 trials on interatomic potentials, ranked by the learned PET-MAD, varied the grains' slide, the boundary's number of atoms and its repeat, at the crystal's composition. r²SCAN relaxed the lowest candidates, and this is the lowest of those that ended soundly, or the simplest that ties with it."}, "in_the_perfect_crystal": [{"defect": "Te on a site", "searched": {"PET-MAD": {"starts": 5, "forms": 1}, "r²SCAN": {"forms": 1}}, "forms": [{"form": "A", "Te": {"neighbours_A": {"Ir": [2.76, 2.76, 2.77, 2.77, 2.77, 2.77, 2.77, 2.77, 2.77, 2.77, 2.77, 2.77]}, "next_atom_beyond_those_A": 3.84, "Voronoi_volume_A3": 15.0, "from_the_nearest_Ir_site_A": 0.0, "Bader_charge_e": 0.73}, "over_the_lowest_form_eV": {"r²SCAN": 0.0}}], "lowest_form_over_the_lowest_state_of_Te_here_eV": {"r²SCAN": 0.0, "PBEsol": 0.0, "RPBE": 0.0}}, {"defect": "Te in place of Ir, with one Ir vacancy", "searched": {"PET-MAD": {"starts": 20, "forms": 4, "paths": 8}, "r²SCAN": {"forms": 2, "paths": 2, "further_tops_looked_at": 1}}, "forms": [{"form": "A", "Te": {"neighbours_A": {"Ir": [2.65, 2.66, 2.66, 2.66, 2.78, 2.78, 2.88, 2.88, 2.88, 2.88, 2.99]}, "next_atom_beyond_those_A": 3.65, "Voronoi_volume_A3": 16.6, "from_the_nearest_Ir_site_A": 0.25, "Bader_charge_e": 0.69}, "emptiest_Ir_site_before_it_was_emptied": {"neighbours_A": {"Ir": [2.72, 2.72, 2.72, 2.72, 2.72, 2.72, 2.72, 2.72, 2.72, 2.72, 2.72, 2.72]}, "next_atom_beyond_those_A": 3.84, "Voronoi_volume_A3": 14.2}, "nearest_atom_to_that_site_now_A": 2.47, "Te_to_that_A": 2.47, "over_the_lowest_form_eV": {"r²SCAN": 0.0}}, {"form": "B", "Te": {"neighbours_A": {"Ir": [2.75, 2.76, 2.76, 2.76, 2.76, 2.77, 2.77, 2.77, 2.77, 2.77, 2.8, 2.8]}, "next_atom_beyond_those_A": 3.83, "Voronoi_volume_A3": 15.0, "from_the_nearest_Ir_site_A": 0.01, "Bader_charge_e": 0.7}, "emptiest_Ir_site_before_it_was_emptied": {"neighbours_A": {"Ir": [2.72, 2.72, 2.72, 2.72, 2.72, 2.72, 2.72, 2.72, 2.72, 2.72, 2.72, 2.72]}, "next_atom_beyond_those_A": 3.84, "Voronoi_volume_A3": 14.2}, "nearest_atom_to_that_site_now_A": 2.64, "Te_to_that_A": 4.7, "over_the_lowest_form_eV": {"r²SCAN": 0.79}}], "lowest_form_over_the_lowest_state_of_Te_here_eV": {"r²SCAN": 0.82, "PBEsol": 1.07, "RPBE": 0.79}, "main_hops": [{"hop": 1, "between_forms": ["A", "A"], "atoms_that_move_A": [["Te", 2.21]], "Te_at_the_top": {"neighbours_A": {"Ir": [2.48, 2.48, 2.48, 2.48]}, "next_atom_beyond_those_A": 3.04, "Voronoi_volume_A3": 18.4, "Bader_charge_e": 0.76}, "top_over_its_two_ends_eV": {"r²SCAN": [0.71, 0.71]}, "top_over_the_lowest_form_eV": {"r²SCAN": 0.71}}, {"hop": 2, "between_forms": ["A", "B"], "atoms_that_move_A": [["Ir", 2.6]], "Ir_at_the_top": {"neighbours_A": {"Ir": [2.48, 2.49, 2.49, 2.51, 2.84, 2.91, 2.92, 2.99]}, "next_atom_beyond_those_A": 3.41, "Voronoi_volume_A3": 17.7, "Bader_charge_e": 0.06}, "top_over_its_two_ends_eV": {"r²SCAN": [2.74, 1.95]}, "top_over_the_lowest_form_eV": {"r²SCAN": 2.74}}], "lowest_route_in_any_direction": {"hops_in_a_repeat": 7, "repeat_A": 2.72, "highest_hop": 2, "migration_barrier_eV": {"r²SCAN": 2.74, "PBEsol": 2.85, "RPBE": 2.55}}}, {"defect": "Te as an interstitial, or on a site beside an interstitial Ir atom", "not_calculated": "The learned potential put this defect's forms, and any routes that it found, over 1 eV above another's."}], "at_the_boundary": [{"defect": "Te on a site", "searched": {"PET-MAD": {"starts": 26, "forms": 10}, "r²SCAN": {"forms": 1}}, "forms": [{"form": "A", "Te": {"height_A": 0.03, "neighbours_A": {"Ir": [2.72, 2.72, 2.81, 2.81, 2.82, 2.82, 3.04, 3.04, 3.05, 3.05, 3.06, 3.06]}, "next_atom_beyond_those_A": 3.84, "Voronoi_volume_A3": 18.0, "from_the_nearest_Ir_site_A": 0.21, "Bader_charge_e": 0.59}, "over_the_lowest_form_eV": {"r²SCAN": 0.0}}], "lowest_form_over_the_lowest_state_of_Te_here_eV": {"r²SCAN": 0.04, "PBEsol": 0.0, "RPBE": 0.02}}, {"defect": "Te in place of Ir, with one Ir vacancy", "searched": {"PET-MAD": {"starts": 224, "forms": 217, "paths": 1084}, "r²SCAN": {"forms": 24, "paths": 20, "further_tops_looked_at": 26}}, "forms": [{"form": "A", "Te": {"height_A": 0.51, "neighbours_A": {"Ir": [2.68, 2.71, 2.71, 2.94, 2.98, 2.98, 3.06, 3.06, 3.29]}, "next_atom_beyond_those_A": 3.5, "Voronoi_volume_A3": 20.5, "from_the_nearest_Ir_site_A": 0.73, "Bader_charge_e": 0.59}, "emptiest_Ir_site_before_it_was_emptied": {"height_A": 1.17, "neighbours_A": {"Ir": [2.41, 2.62, 2.62, 2.62, 2.64, 2.69, 2.69, 2.83, 2.85, 2.85]}, "next_atom_beyond_those_A": 3.68, "Voronoi_volume_A3": 14.9}, "nearest_atom_to_that_site_now_A": 1.68, "Te_to_that_A": 1.68, "over_the_lowest_form_eV": {"r²SCAN": 0.0}}, {"form": "B", "Te": {"height_A": 1.1, "neighbours_A": {"Ir": [2.59, 2.62, 2.63, 2.72, 2.78, 3.0, 3.12]}, "next_atom_beyond_those_A": 3.31, "Voronoi_volume_A3": 19.3, "from_the_nearest_Ir_site_A": 1.31, "Bader_charge_e": 0.6}, "emptiest_Ir_site_before_it_was_emptied": {"height_A": 1.23, "neighbours_A": {"Ir": [2.41, 2.62, 2.62, 2.63, 2.64, 2.69, 2.69, 2.81, 2.87, 2.87]}, "next_atom_beyond_those_A": 3.68, "Voronoi_volume_A3": 15.0}, "nearest_atom_to_that_site_now_A": 1.59, "Te_to_that_A": 1.59, "over_the_lowest_form_eV": {"r²SCAN": 0.68}}, {"form": "C", "Te": {"height_A": 1.25, "neighbours_A": {"Ir": [2.44, 2.63, 2.64, 2.66, 2.66, 2.67, 2.8, 2.82, 3.07, 3.1]}, "next_atom_beyond_those_A": 3.67, "Voronoi_volume_A3": 15.9, "from_the_nearest_Ir_site_A": 0.17, "Bader_charge_e": 0.7}, "emptiest_Ir_site_before_it_was_emptied": {"height_A": 1.17, "neighbours_A": {"Ir": [2.41, 2.62, 2.62, 2.62, 2.64, 2.69, 2.69, 2.83, 2.85, 2.85]}, "next_atom_beyond_those_A": 3.68, "Voronoi_volume_A3": 14.9}, "nearest_atom_to_that_site_now_A": 2.19, "Te_to_that_A": 4.55, "over_the_lowest_form_eV": {"r²SCAN": 1.31}}, {"form": "D", "Te": {"height_A": 1.27, "neighbours_A": {"Ir": [2.44, 2.61, 2.62, 2.65, 2.68, 2.71, 2.77, 2.83, 3.05, 3.1]}, "next_atom_beyond_those_A": 3.69, "Voronoi_volume_A3": 15.9, "from_the_nearest_Ir_site_A": 0.14, "Bader_charge_e": 0.69}, "emptiest_Ir_site_before_it_was_emptied": {"height_A": 1.23, "neighbours_A": {"Ir": [2.41, 2.62, 2.62, 2.63, 2.64, 2.69, 2.69, 2.81, 2.87, 2.87]}, "next_atom_beyond_those_A": 3.68, "Voronoi_volume_A3": 15.0}, "nearest_atom_to_that_site_now_A": 2.23, "Te_to_that_A": 3.81, "over_the_lowest_form_eV": {"r²SCAN": 1.34}}, {"form": "E", "Te": {"height_A": 1.21, "neighbours_A": {"Ir": [2.45, 2.64, 2.65, 2.66, 2.7, 2.71, 2.81, 2.85, 3.12, 3.13]}, "next_atom_beyond_those_A": 3.65, "Voronoi_volume_A3": 16.4, "from_the_nearest_Ir_site_A": 0.23, "Bader_charge_e": 0.67}, "emptiest_Ir_site_before_it_was_emptied": {"height_A": 1.84, "neighbours_A": {"Ir": [2.62, 2.69, 2.69, 2.74, 2.74, 2.74, 2.75, 2.77, 2.77, 2.8, 2.8]}, "next_atom_beyond_those_A": 3.74, "Voronoi_volume_A3": 15.5}, "nearest_atom_to_that_site_now_A": 2.48, "Te_to_that_A": 3.91, "over_the_lowest_form_eV": {"r²SCAN": 1.62}}, {"form": "F", "Te": {"height_A": 0.39, "neighbours_A": {"Ir": [2.36, 2.46, 2.52, 2.53, 2.63, 2.71]}, "next_atom_beyond_those_A": 3.03, "Voronoi_volume_A3": 16.8, "from_the_nearest_Ir_site_A": 2.04, "Bader_charge_e": 0.71}, "emptiest_Ir_site_before_it_was_emptied": {"height_A": 1.23, "neighbours_A": {"Ir": [2.41, 2.62, 2.62, 2.63, 2.64, 2.69, 2.69, 2.81, 2.87, 2.87]}, "next_atom_beyond_those_A": 3.68, "Voronoi_volume_A3": 15.0}, "nearest_atom_to_that_site_now_A": 2.13, "Te_to_that_A": 2.13, "over_the_lowest_form_eV": {"r²SCAN": 2.02}}], "lowest_form_over_the_lowest_state_of_Te_here_eV": {"r²SCAN": 0.0, "PBEsol": 0.03, "RPBE": 0.0}, "main_hops": [{"hop": 1, "between_forms": ["B", "D"], "atoms_that_move_A": [["Ir", 2.71], ["Te", 1.49]], "Te_at_the_top": {"height_A": 1.24, "neighbours_A": {"Ir": [2.49, 2.54, 2.55, 2.61, 2.64, 2.75]}, "next_atom_beyond_those_A": 3.16, "Voronoi_volume_A3": 16.8, "Bader_charge_e": 0.69}, "top_over_its_two_ends_eV": {"r²SCAN": [1.42, 0.75]}, "top_over_the_lowest_form_eV": {"r²SCAN": 2.09}}, {"hop": 2, "between_forms": ["D", "F"], "atoms_that_move_A": [["Te", 2.09]], "Te_at_the_top": {"height_A": 0.74, "neighbours_A": {"Ir": [2.4, 2.43, 2.45, 2.51]}, "next_atom_beyond_those_A": 3.03, "Voronoi_volume_A3": 17.6, "Bader_charge_e": 0.72}, "top_over_its_two_ends_eV": {"r²SCAN": [0.97, 0.28]}, "top_over_the_lowest_form_eV": {"r²SCAN": 2.3}}, {"hop": 3, "between_forms": ["one that isn't listed", "one that isn't listed"], "atoms_that_move_A": [["Ir", 2.07]], "Ir_at_the_top": {"height_A": 0.82, "neighbours_A": {"Ir": [2.38, 2.44, 2.54, 2.83, 2.85], "Te": [2.6]}, "next_atom_beyond_those_A": 3.06, "Voronoi_volume_A3": 17.6, "Bader_charge_e": -0.09}, "top_over_the_lowest_form_eV": {"r²SCAN": 2.47}}, {"hop": 4, "between_forms": ["C", "E"], "atoms_that_move_A": [["Ir", 2.72]], "Ir_at_the_top": {"height_A": 1.14, "neighbours_A": {"Ir": [2.46, 2.55, 2.58, 2.6, 2.79, 2.85]}, "next_atom_beyond_those_A": 3.15, "Voronoi_volume_A3": 18.7, "Bader_charge_e": 0.03}, "top_over_its_two_ends_eV": {"r²SCAN": [1.19, 0.88]}, "top_over_the_lowest_form_eV": {"r²SCAN": 2.5}}, {"hop": 5, "between_forms": ["one that isn't listed", "one that isn't listed"], "atoms_that_move_A": [["Ir", 2.9]], "Ir_at_the_top": {"height_A": 1.09, "neighbours_A": {"Ir": [2.46, 2.5, 2.7, 2.76, 2.77], "Te": [2.57]}, "next_atom_beyond_those_A": 3.16, "Voronoi_volume_A3": 18.5, "Bader_charge_e": -0.09}, "top_over_the_lowest_form_eV": {"r²SCAN": 2.5}}], "lowest_route_along_[001]": {"hops_in_a_repeat": 10, "repeat_A": {"[001]": 3.85, "[1-20]": 0.0}, "highest_hop": 2, "migration_barrier_eV": {"r²SCAN": 2.3, "PBEsol": 2.53, "RPBE": 2.2}}, "lowest_route_along_[1-20]": {"hops_in_a_repeat": 17, "repeat_A": {"[001]": 1.92, "[1-20]": 4.3}, "highest_hop": 5, "migration_barrier_eV": {"r²SCAN": 2.5, "PBEsol": 2.69, "RPBE": 2.39}}}, {"defect": "Te as an interstitial, or on a site beside an interstitial Ir atom", "searched": {"PET-MAD": {"starts": 156, "forms": 59, "paths": 958}, "r²SCAN": {"forms": 7, "paths": 7, "further_tops_looked_at": 11}}, "forms": [{"form": "A", "Te": {"height_A": 0.02, "neighbours_A": {"Ir": [2.62, 2.64, 2.67, 2.77, 2.77, 2.78, 2.78, 3.14, 3.15, 3.25, 3.25, 3.28, 3.28]}, "next_atom_beyond_those_A": 3.85, "Voronoi_volume_A3": 17.2, "from_the_nearest_Ir_site_A": 0.38, "Bader_charge_e": 0.66}, "Ir_atom_farthest_off_a_site": {"height_A": 0.05, "neighbours_A": {"Ir": [2.45, 2.46, 2.52, 2.52, 2.52, 2.52, 2.81, 2.81], "Te": [2.67]}, "next_atom_beyond_those_A": 3.14, "Voronoi_volume_A3": 13.5, "from_the_nearest_Ir_site_A": 2.21}, "Te_to_that_A": 2.67, "host_atoms_well_off_their_sites": 1, "over_the_lowest_form_eV": {"r²SCAN": 0.0}}, {"form": "B", "Te": {"height_A": 0.03, "neighbours_A": {"Ir": [2.65, 2.66, 2.72, 2.73, 2.78, 3.03, 3.03, 3.04, 3.04, 3.16, 3.21, 3.31, 3.32]}, "next_atom_beyond_those_A": 3.52, "Voronoi_volume_A3": 18.0, "from_the_nearest_Ir_site_A": 0.37, "Bader_charge_e": 0.64}, "Ir_atom_farthest_off_a_site": {"height_A": 0.04, "neighbours_A": {"Ir": [2.41, 2.41, 2.53, 2.54, 2.59, 2.59, 2.64, 2.75], "Te": [2.78]}, "next_atom_beyond_those_A": 3.25, "Voronoi_volume_A3": 13.6, "from_the_nearest_Ir_site_A": 2.09}, "Te_to_that_A": 2.78, "host_atoms_well_off_their_sites": 1, "over_the_lowest_form_eV": {"r²SCAN": 0.28}}, {"form": "C", "Te": {"height_A": 1.11, "neighbours_A": {"Ir": [2.5, 2.52, 2.54, 2.57, 2.62, 2.76, 2.82, 3.0, 3.06]}, "next_atom_beyond_those_A": 3.32, "Voronoi_volume_A3": 15.8, "from_the_nearest_Ir_site_A": 0.41, "Bader_charge_e": 0.72}, "Ir_atom_farthest_off_a_site": {"height_A": 0.14, "neighbours_A": {"Ir": [2.38, 2.48, 2.56, 2.58, 2.61, 2.64, 2.82, 2.82, 2.98], "Te": [2.54]}, "next_atom_beyond_those_A": 3.41, "Voronoi_volume_A3": 13.6, "from_the_nearest_Ir_site_A": 2.02}, "Te_to_that_A": 2.54, "host_atoms_well_off_their_sites": 1, "over_the_lowest_form_eV": {"r²SCAN": 0.29}}, {"form": "D", "Te": {"height_A": 0.03, "neighbours_A": {"Ir": [2.45, 2.48, 2.48, 2.61, 2.61]}, "next_atom_beyond_those_A": 2.89, "Voronoi_volume_A3": 16.6, "from_the_nearest_Ir_site_A": 0.83, "Bader_charge_e": 0.75}, "Ir_atom_farthest_off_a_site": {"height_A": 0.03, "neighbours_A": {"Ir": [2.38, 2.38, 2.57, 2.57, 2.6], "Te": [2.45]}, "next_atom_beyond_those_A": 2.98, "Voronoi_volume_A3": 14.8, "from_the_nearest_Ir_site_A": 1.67}, "Te_to_that_A": 2.45, "host_atoms_well_off_their_sites": 1, "over_the_lowest_form_eV": {"r²SCAN": 0.85}}, {"form": "E", "Te": {"height_A": 0.17, "neighbours_A": {"Ir": [2.6, 2.61, 2.75, 2.79, 2.85, 3.02, 3.07]}, "next_atom_beyond_those_A": 3.27, "Voronoi_volume_A3": 19.5, "from_the_nearest_Ir_site_A": 0.53, "Bader_charge_e": 0.56}, "Ir_atom_farthest_off_a_site": {"height_A": 0.09, "neighbours_A": {"Ir": [2.39, 2.43, 2.51, 2.54, 2.59, 2.66, 2.69, 2.78], "Te": [2.85]}, "next_atom_beyond_those_A": 3.25, "Voronoi_volume_A3": 14.0, "from_the_nearest_Ir_site_A": 2.03}, "Te_to_that_A": 2.85, "host_atoms_well_off_their_sites": 2, "over_the_lowest_form_eV": {"r²SCAN": 1.77}}], "lowest_form_over_the_lowest_state_of_Te_here_eV": {"r²SCAN": 1.73, "PBEsol": 1.69, "RPBE": 1.55}, "main_hops": [{"hop": 1, "between_forms": ["D", "B"], "atoms_that_move_A": [["Te", 2.67], ["Ir", 2.42], ["Ir", 1.63]], "Te_at_the_top": {"height_A": 0.03, "neighbours_A": {"Ir": [2.48, 2.52, 2.53, 2.61, 2.62]}, "next_atom_beyond_those_A": 2.96, "Voronoi_volume_A3": 17.0, "Bader_charge_e": 0.73}, "top_over_its_two_ends_eV": {"r²SCAN": [0.22, 0.79]}, "top_over_the_lowest_form_eV": {"r²SCAN": 1.08}}, {"hop": 2, "between_forms": ["B", "B"], "atoms_that_move_A": [["Ir", 2.27], ["Ir", 2.27]], "Ir_at_the_top": {"height_A": 0.48, "neighbours_A": {"Ir": [2.45, 2.45, 2.55, 2.65, 2.66, 2.69, 2.74], "Te": [2.77]}, "next_atom_beyond_those_A": 3.07, "Voronoi_volume_A3": 15.2, "Bader_charge_e": -0.07}, "top_over_its_two_ends_eV": {"r²SCAN": [0.89, 0.89]}, "top_over_the_lowest_form_eV": {"r²SCAN": 1.18}}, {"hop": 3, "between_forms": ["E", "B"], "atoms_that_move_A": [["Ir", 1.75]], "Ir_at_the_top": {"height_A": 0.67, "neighbours_A": {"Ir": [2.4, 2.44, 2.49, 2.57, 2.7, 2.74]}, "next_atom_beyond_those_A": 3.08, "Voronoi_volume_A3": 16.2, "Bader_charge_e": -0.01}, "top_over_its_two_ends_eV": {"r²SCAN": [0.15, 1.63]}, "top_over_the_lowest_form_eV": {"r²SCAN": 1.91}}, {"hop": 4, "between_forms": ["E", "C"], "atoms_that_move_A": [["Ir", 2.24], ["Te", 2.09]], "Te_at_the_top": {"height_A": 0.27, "neighbours_A": {"Ir": [2.54, 2.54, 2.57, 2.7, 2.82, 3.03]}, "next_atom_beyond_those_A": 3.2, "Voronoi_volume_A3": 19.1, "Bader_charge_e": 0.64}, "top_over_its_two_ends_eV": {"r²SCAN": [0.19, 1.66]}, "top_over_the_lowest_form_eV": {"r²SCAN": 1.95}}], "lowest_route_along_[001]": {"hops_in_a_repeat": 3, "repeat_A": {"[001]": 3.84, "[1-20]": 0.0}, "highest_hop": 2, "migration_barrier_eV": {"r²SCAN": 1.18, "PBEsol": 1.21, "RPBE": 1.07}}, "lowest_route_along_[1-20]": {"hops_in_a_repeat": 5, "repeat_A": {"[001]": 1.92, "[1-20]": 4.3}, "highest_hop": 4, "migration_barrier_eV": {"r²SCAN": 1.95, "PBEsol": 2.22, "RPBE": 1.81}}}], "result": {"in the perfect crystal": {"carried_in_r²SCAN_by": "Te in place of Ir, with one Ir vacancy", "activation_energy_eV": {"r²SCAN": 3.57, "PBEsol": 3.92, "RPBE": 3.34}}, "along [001]": {"carried_in_r²SCAN_by": "Te in place of Ir, with one Ir vacancy", "activation_energy_eV": {"r²SCAN": 2.3, "PBEsol": 2.56, "RPBE": 2.2}}, "along [1-20]": {"carried_in_r²SCAN_by": "Te in place of Ir, with one Ir vacancy", "activation_energy_eV": {"r²SCAN": 2.5, "PBEsol": 2.71, "RPBE": 2.39}}, "segregation_energy_eV_negative_if_bound": {"r²SCAN": -1.59, "PBEsol": -1.6, "RPBE": -1.55}, "easiest_top_over_the_lowest_state_in_the_perfect_crystal_eV": {"r²SCAN": 0.71, "PBEsol": 0.96, "RPBE": 0.65}, "easiest_direction_less_the_perfect_crystal_eV": {"r²SCAN": -1.26, "PBEsol": -1.36, "RPBE": -1.14}, "agreement": "The methods agree on the sign. In r²SCAN, PBEsol and RPBE the activation energy is lower along the boundary. They span 0.22 eV, or 16% of the largest.", "with_the_segregation_energy_counted": {"about": "That difference plus the segregation energy is the change in the activation energy of the flux of Te, while it's dilute and in equilibrium with the perfect crystal. A strongly bound one soon fills its sites, and then gains less.", "easiest_direction_less_the_perfect_crystal_eV": {"r²SCAN": -2.85, "PBEsol": -2.96, "RPBE": -2.7}, "agreement": "The methods agree on the sign. In r²SCAN, PBEsol and RPBE that flux has a lower activation energy along the boundary. They span 0.26 eV, or 9% of the largest."}, "log10_rates": {"about": "The common logarithm of (kT/h) exp(−E/kT), per second, with that activation energy as E. The prefactor is assumed, and entropies and correlation are left out, so it may be off by a few powers of ten.", "at_100_C": {"easiest direction": {"r²SCAN": -18.2, "PBEsol": -21.7, "RPBE": -16.8, "spread": 4.9}, "perfect crystal": {"r²SCAN": -35.3, "PBEsol": -40.1, "RPBE": -32.2, "spread": 7.9}}, "at_400_C": {"easiest direction": {"r²SCAN": -4.1, "PBEsol": -6.0, "RPBE": -3.3, "spread": 2.7}, "perfect crystal": {"r²SCAN": -13.6, "PBEsol": -16.2, "RPBE": -11.9, "spread": 4.3}}}}, "structures": {"of": "Te in place of Ir, with one Ir vacancy, at the boundary, relaxed in r²SCAN", "cell_A": [[9.6125, 4.2988, 0.0], [0.0, 8.5976, 0.0], [0.0, 0.0, 26.6006]], "boundary_at_z_A": 13.3, "symbols": "Ir Ir Ir Ir Ir Ir Ir Ir Ir Ir Ir Ir Ir Ir Ir Ir Ir Ir Ir Ir Ir Ir Ir Ir Ir Ir Ir Ir Ir Ir Ir Ir Ir Ir Ir Ir Ir Ir Ir Ir Ir Ir Ir Ir Ir Ir Ir Ir Ir Ir Ir Ir Ir Ir Ir Ir Ir Ir Ir Ir Ir Ir Ir Ir Ir Ir Ir Ir Ir Ir Ir Ir Ir Ir Ir Ir Ir Ir Ir Ir Ir Ir Ir Ir Ir Ir Ir Ir Ir Ir Ir Ir Ir Ir Ir Ir Ir Ir Ir Ir Ir Ir Ir Ir Ir Ir Ir Ir Ir Ir Ir Ir Ir Ir Ir Ir Ir Ir Ir Ir Ir Ir Ir Ir Ir Ir Ir Ir Ir Ir Ir Ir Ir Ir Ir Ir Ir Ir Ir Ir Ir Ir Ir Ir Ir Ir Ir Ir Te", "lowest_form_A": [[3.84, 0.48, 1.17], [3.84, 3.02, 1.84], [3.84, 3.0, 24.7], [3.84, 0.45, 25.37], [1.92, 2.21, 26.58], [5.77, 4.78, 1.17], [5.77, 7.32, 1.84], [5.77, 7.3, 24.7], [5.77, 4.75, 25.37], [3.84, 6.51, 26.58], [7.69, 9.08, 1.17], [7.69, 11.62, 1.84], [7.69, 11.59, 24.7], [7.69, 9.05, 25.37], [5.77, 10.81, 26.58], [9.61, 4.78, 1.17], [9.61, 7.32, 1.84], [9.61, 7.3, 24.7], [9.61, 4.75, 25.37], [7.69, 6.51, 26.58], [11.54, 9.08, 1.17], [11.54, 11.62, 1.84], [11.54, 11.59, 24.7], [11.54, 9.05, 25.37], [9.61, 10.81, 26.58], [1.92, 1.3, 2.75], [1.92, 3.86, 3.64], [3.84, 2.16, 4.46], [1.92, 0.44, 5.34], [1.92, 3.02, 6.24], [3.84, 1.31, 7.02], [3.84, 3.89, 7.94], [1.92, 2.19, 8.82], [3.84, 0.47, 9.6], [3.82, 3.03, 10.53], [1.92, 1.27, 11.37], [3.92, 2.07, 13.3], [1.92, 1.27, 15.18], [3.8, 3.01, 15.98], [3.84, 0.45, 16.93], [1.92, 2.16, 17.71], [3.84, 3.87, 18.6], [3.84, 1.29, 19.52], [1.92, 3.0, 20.29], [1.92, 0.41, 21.21], [3.84, 2.13, 22.08], [1.92, 3.83, 22.9], [1.92, 1.27, 23.79], [3.84, 5.6, 2.76], [3.84, 8.16, 3.65], [5.77, 6.46, 4.46], [3.85, 4.73, 5.34], [3.84, 7.31, 6.24], [5.78, 5.62, 7.03], [5.76, 8.2, 7.92], [3.85, 6.46, 8.8], [5.77, 4.76, 9.61], [5.77, 7.33, 10.49], [3.87, 5.61, 11.4], [3.86, 8.16, 12.08], [5.78, 6.39, 13.27], [3.86, 8.12, 14.48], [3.88, 5.59, 15.17], [5.78, 7.31, 16.06], [5.77, 4.73, 16.93], [3.85, 6.44, 17.74], [5.76, 8.17, 18.63], [5.78, 5.59, 19.51], [3.85, 7.29, 20.3], [3.85, 4.71, 21.2], [5.77, 6.43, 22.08], [3.84, 8.13, 22.89], [3.84, 5.57, 23.78], [5.77, 9.9, 2.75], [5.77, 12.46, 3.65], [7.69, 10.76, 4.46], [5.76, 9.03, 5.33], [5.76, 11.62, 6.23], [7.68, 9.91, 7.03], [7.69, 12.49, 7.92], [5.76, 10.77, 8.79], [7.69, 9.06, 9.61], [7.68, 11.63, 10.49], [5.77, 9.9, 11.4], [5.77, 12.45, 12.07], [7.67, 10.69, 13.27], [5.75, 12.42, 14.48], [5.77, 9.88, 15.15], [7.68, 11.61, 16.06], [7.68, 9.03, 16.93], [5.76, 10.74, 17.76], [7.69, 12.47, 18.63], [7.68, 9.89, 19.51], [5.76, 11.59, 20.31], [5.76, 9.01, 21.21], [7.69, 10.73, 22.08], [5.77, 12.43, 22.89], [5.77, 9.88, 23.79], [7.69, 5.6, 2.75], [7.69, 8.16, 3.65], [9.61, 6.46, 4.46], [7.69, 4.73, 5.33], [7.7, 7.32, 6.23], [9.61, 5.61, 7.02], [9.62, 8.19, 7.94], [7.7, 6.47, 8.79], [9.62, 4.77, 9.6], [9.63, 7.33, 10.53], [7.68, 5.6, 11.4], [7.69, 8.15, 12.07], [9.54, 6.37, 13.3], [7.71, 8.12, 14.48], [7.69, 5.58, 15.15], [9.66, 7.31, 15.98], [9.62, 4.75, 16.93], [7.7, 6.44, 17.76], [9.62, 8.17, 18.6], [9.62, 5.58, 19.52], [7.7, 7.3, 20.31], [7.69, 4.71, 21.21], [9.61, 6.43, 22.08], [7.69, 8.14, 22.89], [7.69, 5.58, 23.79], [9.61, 9.9, 2.76], [9.61, 12.46, 3.65], [11.54, 10.75, 4.48], [9.61, 9.03, 5.34], [9.61, 11.61, 6.24], [11.54, 9.9, 7.04], [11.53, 12.49, 7.92], [9.61, 10.76, 8.8], [11.54, 9.07, 9.64], [11.53, 11.6, 10.51], [9.59, 9.91, 11.4], [9.59, 12.46, 12.08], [11.53, 10.76, 13.33], [9.6, 12.42, 14.48], [9.58, 9.89, 15.17], [11.54, 11.57, 16.03], [11.54, 9.03, 16.86], [9.61, 10.74, 17.74], [11.54, 12.46, 18.62], [11.54, 9.88, 19.49], [9.61, 11.59, 20.3], [9.61, 9.01, 21.2], [11.54, 10.72, 22.06], [9.61, 12.43, 22.89], [9.61, 9.87, 23.78], [1.92, 3.84, 12.79]], "top_of_the_easiest_route_A": [[3.84, 0.48, 1.17], [3.84, 3.02, 1.84], [3.84, 3.0, 24.7], [3.84, 0.45, 25.37], [1.92, 2.21, 26.58], [5.77, 4.78, 1.17], [5.77, 7.32, 1.84], [5.77, 7.3, 24.7], [5.77, 4.75, 25.37], [3.84, 6.51, 26.58], [7.69, 9.08, 1.17], [7.69, 11.62, 1.84], [7.69, 11.59, 24.7], [7.69, 9.05, 25.37], [5.77, 10.81, 26.58], [9.61, 4.78, 1.17], [9.61, 7.32, 1.84], [9.61, 7.3, 24.7], [9.61, 4.75, 25.37], [7.69, 6.51, 26.58], [11.54, 9.08, 1.17], [11.54, 11.62, 1.84], [11.54, 11.59, 24.7], [11.54, 9.05, 25.37], [9.61, 10.81, 26.58], [1.93, 1.3, 2.75], [1.94, 3.86, 3.64], [3.86, 2.17, 4.45], [1.94, 0.44, 5.33], [1.95, 3.03, 6.23], [3.88, 1.32, 7.0], [3.88, 3.9, 7.9], [1.93, 2.19, 8.79], [3.87, 0.48, 9.58], [3.91, 2.98, 10.35], [1.95, 1.31, 11.37], [4.18, 1.77, 13.33], [1.66, 3.91, 14.47], [1.87, 1.29, 15.15], [3.81, 2.98, 15.97], [3.81, 0.44, 16.94], [1.91, 2.14, 17.74], [3.81, 3.86, 18.62], [3.82, 1.28, 19.52], [1.9, 2.98, 20.31], [1.9, 0.4, 21.21], [3.83, 2.13, 22.09], [1.91, 3.83, 22.89], [1.92, 1.27, 23.79], [3.85, 5.61, 2.75], [3.86, 8.16, 3.64], [5.78, 6.46, 4.47], [3.87, 4.74, 5.33], [3.87, 7.33, 6.21], [5.81, 5.62, 7.05], [5.8, 8.2, 7.9], [3.88, 6.47, 8.76], [5.83, 4.76, 9.65], [5.85, 7.34, 10.47], [3.95, 5.74, 11.29], [3.93, 8.17, 12.04], [5.79, 6.39, 13.26], [3.79, 8.07, 14.49], [3.81, 5.54, 15.1], [5.73, 7.27, 16.05], [5.72, 4.72, 16.88], [3.8, 6.42, 17.74], [5.73, 8.15, 18.63], [5.73, 5.57, 19.5], [3.82, 7.28, 20.3], [3.82, 4.7, 21.2], [5.75, 6.42, 22.08], [3.83, 8.13, 22.89], [3.84, 5.57, 23.78], [5.78, 9.9, 2.74], [5.78, 12.46, 3.64], [7.7, 10.76, 4.46], [5.79, 9.04, 5.32], [5.8, 11.63, 6.23], [7.72, 9.92, 7.02], [7.73, 12.5, 7.93], [5.84, 10.78, 8.78], [7.74, 9.07, 9.59], [7.66, 11.66, 10.58], [5.83, 9.89, 11.34], [7.68, 10.69, 13.28], [5.76, 12.41, 14.32], [5.8, 9.87, 15.21], [7.62, 11.61, 16.03], [7.66, 9.02, 16.96], [5.72, 10.74, 17.75], [7.66, 12.46, 18.61], [7.66, 9.88, 19.53], [5.74, 11.59, 20.31], [5.75, 9.0, 21.21], [7.67, 10.73, 22.08], [5.76, 12.43, 22.89], [5.76, 9.87, 23.79], [7.7, 5.6, 2.76], [7.7, 8.16, 3.64], [9.63, 6.46, 4.46], [7.71, 4.74, 5.33], [7.72, 7.32, 6.23], [9.65, 5.62, 7.03], [9.66, 8.2, 7.93], [7.74, 6.47, 8.79], [9.66, 4.78, 9.61], [9.68, 7.35, 10.56], [7.73, 5.62, 11.39], [7.76, 8.16, 12.07], [9.57, 6.38, 13.31], [7.64, 8.12, 14.48], [7.64, 5.57, 15.1], [9.54, 7.26, 16.08], [9.58, 4.74, 16.95], [7.64, 6.42, 17.76], [9.59, 8.15, 18.63], [9.59, 5.58, 19.53], [7.66, 7.28, 20.31], [7.67, 4.7, 21.21], [9.6, 6.43, 22.09], [7.68, 8.13, 22.89], [7.68, 5.57, 23.79], [9.62, 9.9, 2.75], [9.63, 12.46, 3.65], [11.55, 10.76, 4.47], [9.63, 9.04, 5.33], [9.63, 11.62, 6.23], [11.56, 9.92, 7.05], [11.56, 12.5, 7.9], [9.64, 10.78, 8.8], [11.56, 9.07, 9.65], [11.56, 11.63, 10.5], [9.61, 9.93, 11.39], [9.62, 12.47, 12.06], [11.43, 10.8, 13.34], [9.56, 12.43, 14.48], [9.51, 9.92, 15.16], [11.49, 11.58, 16.05], [11.49, 9.03, 16.94], [9.56, 10.74, 17.76], [11.5, 12.46, 18.63], [11.5, 9.87, 19.52], [9.59, 11.58, 20.31], [9.59, 9.0, 21.21], [11.52, 10.72, 22.08], [9.6, 12.43, 22.89], [9.6, 9.87, 23.79], [3.11, 3.84, 12.56]]}, "run_times": ["search for forms and paths on the learned potential PET-MAD, 26 runs (107 to 151 atoms): 3 to 2,919 s each on 8 vCPUs (AMD EPYC, Intel Xeon).", "search for forms and paths on the learned potential PET-MAD, 2 runs (149 to 151 atoms): 5,651 to 9,041 s each on 16 vCPUs (AMD EPYC).", "force constants on the learned potential PET-MAD, from which DFT's optimiser starts, 25 runs (149 to 151 atoms): 40 to 275 s each on 8 vCPUs (AMD EPYC, Intel Xeon).", "r²SCAN relaxations of forms, paths and saddles in the DFT code, 32 runs (149 to 151 atoms): 15 to 142 s each on one H100.", "r²SCAN single point, with a search for lower electronic states, in the DFT code, 26 runs (107 to 151 atoms): 42 to 85 s each on one H100.", "PBEsol stresses of the perfect crystal, for its lattice, in the DFT code (1 atoms): 5 s on 16 vCPUs (AMD EPYC).", "PBEsol single point, with a search for lower electronic states, in the DFT code, 9 runs (149 to 151 atoms): 24 to 28 s each on one H100.", "RPBE stresses of the perfect crystal, for its lattice, in the DFT code (1 atoms): 5 s on 16 vCPUs (AMD EPYC).", "RPBE single point, with a search for lower electronic states, in the DFT code, 9 runs (149 to 151 atoms): 26 to 35 s each on one H100.", "r²SCAN single point, with a search for lower electronic states, in the DFT code, 2 runs (108 to 150 atoms): 49 to 64 s each on one H200.", "PBEsol single point, with a search for lower electronic states, in the DFT code (150 atoms): 23 s on one H200.", "RPBE single point, with a search for lower electronic states, in the DFT code (150 atoms): 28 s on one H200.", "r²SCAN relaxations of forms, paths and saddles in the DFT code, 5 runs (107 to 108 atoms): 413 to 1,141 s each on 8 vCPUs (AMD EPYC 9755).", "PBEsol single point, with a search for lower electronic states, in the DFT code, 4 runs (107 to 108 atoms): 218 to 416 s each on 8 vCPUs (AMD EPYC, AMD EPYC 9755).", "RPBE single point, with a search for lower electronic states, in the DFT code, 4 runs (107 to 108 atoms): 228 to 402 s each on 8 vCPUs (AMD EPYC, AMD EPYC 9755)."]}